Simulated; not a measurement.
{"formula": "Na4Au2BiP", "space_group": "Amm2", "property": "orbital make-up of the electronic states", "method": {"name": "r²SCAN, with Löwdin's projections of the states", "program": "our DFT code", "known_error": "In our tests on 61 crystals, our DFT code and VASP agreed within 0.05 eV on a centre and 1 point on a share nine times in ten, but another choice of orbitals often changes a share by 10 to 60% of itself, and typically moves a centre by 0.1 eV, or by 0.3 for an early metal's d and 0.7 for a metal's p."}, "notes": ["Our DFT code projects the states on free atoms' orbitals, made orthogonal by Löwdin's method, and our own script averages over energy, so counts and shares are approximate.", "A shell's centre is the mean energy of the middle 80% of its filled states, over all its element's atoms, and its marks are the means around their 10% and 90% points. Its count includes its share of the bonds, so a formally empty shell has one too.", "Energies are from the valence-band top, and states are counted down to −12 eV, or −17 for Bi 6s, Bi 6p and P 3p. A shell may have gaps between its marks, so its centre is a mean and needn't be a level. Weight in a distant band can pull a mark far out, and the centre too.", "The shares of the highest filled and the lowest empty state are means over any states that are degenerate with them. Those within 0.3 eV can differ, since a flatter band nearby can outweigh that state.", "These states are calculated without spin–orbit coupling, which would split Au 5d and Bi 6p, and could mix or swap the make-up of the band edges.", "The remaining notes are on the crystal's structure and ground state.", "The ground state's two gaps alone don't show whether spin–orbit coupling has inverted the bands.", "Without spin–orbit coupling, the gap in r²SCAN of a compound of Pb, Bi or Po can be far wider than the real one, as it is in PbTe and Bi₂Te₃.", "With spin–orbit coupling a gap in r²SCAN is usually too narrow, unless the bands are inverted, so it needn't be nearer the real one than the gap without."], "caution": "Some of these results are doubtful; see the notes after them.", "structure": {"cell": {"a": 5.776, "b": 9.06, "c": 7.382}, "sites": [["Na", "4d", 0, 0.1745, 0], ["Na", "4e", 0.5, 0.1866, 0.3028], ["Au", "4c", 0.2499, 0, 0.6931], ["Bi", "2a", 0, 0, 0.371], ["P", "2b", 0.5, 0, 0.9512]], "relaxed_in": "r²SCAN", "starting_structure": "a calculated one from the Open Quantum Materials Database"}, "values": {"filled_shells": {"Au 5d": {"electrons_per_atom": 9.7, "centre_eV": -4.15, "lower_mark_eV": -5.3, "upper_mark_eV": -2.8}, "Bi 6s": {"electrons_per_atom": 1.8, "centre_eV": -10.53, "lower_mark_eV": -11.0, "upper_mark_eV": -7.4}, "Bi 6p": {"electrons_per_atom": 4.4, "centre_eV": -1.61, "lower_mark_eV": -4.3, "upper_mark_eV": -0.5}, "P 3p": {"electrons_per_atom": 4.3, "centre_eV": -2.18, "lower_mark_eV": -5.1, "upper_mark_eV": -0.5}}, "shares_within_0.3_eV_of_the_valence_band_top_percent": {"Bi 6p": 33, "P 3p": 27, "Au 5d": 25, "the rest": 15}, "shares_within_0.3_eV_of_the_conduction_band_bottom_percent": {"Bi 6p": 6, "P 3p": 3, "Au 5d": 2, "Bi 6s": 1, "the rest": 88}, "shares_of_the_highest_filled_state_percent": {"P 3p": 47, "Bi 6p": 38, "Au 5d": 11, "the rest": 4}, "shares_of_the_lowest_empty_state_percent": {"Bi 6p": 3, "Au 5d": 1, "Bi 6s": 1, "the rest": 95}}, "ground_state": {"method": "r²SCAN", "program": "our DFT code", "energy_above_hull_meV_per_atom": 18, "magnetic_order": "none"}, "notes_on_the_results": {"notes": ["The rest of the states lies in shells that aren't named, such as most elements' outer s, or in no orbital, as between the atoms. At the conduction-band bottom it is so large that the named shells are a poor description. Most metals' empty p shells aren't projected on, so their neighbours' counts and shares take in part of that weight."]}, "run_times": {"this_property": ["Our DFT code, r²SCAN single point with density of states (8 atoms, 5×5×5 k-mesh, 10×10×10 k-mesh for the density of states): 13 s on 16 vCPUs (AMD EPYC)."]}}